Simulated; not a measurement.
{"formula": "Hf3Mn2Pt", "space_group": "P4/mmm", "property": "plasma frequency and Fermi velocity", "method": {"name": "r²SCAN", "program": "The DFT code and BoltzTraP2 26.3.1", "known_error": "In our tests on 28 metals, its plasma frequencies missed the measured ones by 13% in the median and were mostly too high, most of all in the magnets Fe and FeSn, at 1.7 and 2.6 times the measured."}, "notes": ["BoltzTraP2 interpolated the bands from 198 irreducible k-points. The sums over the Fermi surface are at 300 K, without spin–orbit coupling. The plasma frequency is Drude's, unscreened. All electrons are taken to have one mean free path λ, which isn't calculated. Correlations that make electrons heavier are left out."], "values": {"plasma_frequency_eV": 3.5, "rms_fermi_velocity_1e5_m_per_s": 4.66, "resistivity_times_mean_free_path_1e-16_ohm_m2": 22.9, "lowest_plasma_frequency_eV": 3.29, "highest_plasma_frequency_eV": 3.59, "resistivity_times_mean_free_path_along_best_axis_1e-16_ohm_m2": 22.4, "resistivity_times_mean_free_path_along_worst_axis_1e-16_ohm_m2": 24.2}, "structure": {"cell": {"a": 3.209, "c": 9.536}, "sites": [["Hf", "1a", 0, 0, 0], ["Hf", "2g", 0, 0, 0.3193], ["Mn", "2h", 0.5, 0.5, 0.1697], ["Pt", "1d", 0.5, 0.5, 0.5]], "relaxed_in": "r²SCAN", "starting_structure": "a calculated one from the Alexandria database"}, "ground_state": {"method": "r²SCAN", "program": "dft", "energy_above_hull_meV_per_atom": 113, "magnetic_order": "none"}, "notes_on_the_results": {"notes": ["The plasma frequency is 3.59 eV in the ab plane and 3.29 along c, with a root mean square of 3.50. On their own k-mesh, these sums have 0.35 states per eV and atom at the Fermi level.", "The resistivity times λ is 22.4 × 10⁻¹⁶ Ω m² in the ab plane and 24.2 along c, with a harmonic mean of 22.9."]}, "run_times": {"this_property": ["r²SCAN single point with band energies, 3 runs (6 atoms, 432 k-points): from 15 s (bands at 84 k-points) to 37 s (bands at 320 k-points) on 4 vCPUs (AMD EPYC), summing to 72 s.", "BoltzTraP2, band interpolation and Boltzmann transport, 2 runs (6 atoms, 8 bands): 8 s (84 irreducible k-points) and 8 s (198 irreducible k-points) on 4 vCPUs (AMD EPYC).", "Together these used 5.9 vCPU-minutes."]}}